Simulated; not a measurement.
{"formula": "MnRhBi3", "space_group": "Cmmm", "property": "orbital make-up of the electronic states", "method": {"name": "r²SCAN+rVV10, with Löwdin's projections of the states", "program": "our DFT code", "known_error": "In our tests on 61 crystals, our DFT code and VASP agreed within 0.05 eV on a centre and 1 point on a share nine times in ten, but another choice of orbitals often changes a share by 10 to 60% of itself, and typically moves a centre by 0.1 eV, or by 0.3 for an early metal's d and 0.7 for a metal's p."}, "notes": ["Our DFT code projects the states on free atoms' orbitals, made orthogonal by Löwdin's method, and our own script averages over energy, so counts and shares are approximate.", "A shell's centre is the mean energy of the middle 80% of its filled states, over all its element's atoms, and its marks are the means around their 10% and 90% points. Its count includes its share of the bonds, so a formally empty shell has one too.", "Energies are from the Fermi level, and states are counted down to −12 eV, or −17 for Bi 6s and Bi 6p. A shell may have gaps between its marks, so its centre is a mean and needn't be a level. Weight in a distant band can pull a mark far out, and the centre too.", "Densities of states are of both spins, and are converged to about 5%, except beside narrow peaks and in dips. Those at the Fermi level are averaged over about 0.1 eV, so beside a steep edge they take in its tail.", "The rest of the states lies in shells that aren't named, such as most elements' outer s, or in no orbital, as between the atoms. Most metals' empty p shells aren't projected on, so their neighbours' counts and shares take in part of that weight.", "These states are calculated without spin–orbit coupling, which would split Bi 6p.", "The remaining notes are on the crystal's structure and ground state.", "r²SCAN+rVV10 can give a metal moments that are too large, or that the real one lacks, and can choose the wrong order."], "caution": "The crystal's structure or ground state is in some doubt; see the notes after the results.", "values": {"filled_shells": {"Mn 3d": {"electrons_per_atom": 5.5, "centre_eV": -3.36, "lower_mark_eV": -4.5, "upper_mark_eV": -1.5}, "Rh 4d": {"electrons_per_atom": 8.5, "centre_eV": -2.81, "lower_mark_eV": -4.6, "upper_mark_eV": -1.2}, "Bi 6s": {"electrons_per_atom": 1.9, "centre_eV": -10.97, "lower_mark_eV": -12.5, "upper_mark_eV": -5.7}, "Bi 6p": {"electrons_per_atom": 3.2, "centre_eV": -3.03, "lower_mark_eV": -6.1, "upper_mark_eV": -0.7}}, "states_at_the_fermi_level_per_eV_per_atom": 0.38, "mean_states_per_eV_per_atom_in_ranges_from_the_fermi_level": {"−1.5 to 0 eV": 0.57, "−0.3 to 0 eV": 0.46, "0 to 0.3 eV": 0.36, "0 to 1.5 eV": 0.52}, "shares_at_the_fermi_level_percent": {"Bi 6p": 59, "Rh 4d": 18, "Mn 3d": 13, "Bi 6s": 4, "the rest": 6}, "states_at_the_fermi_level_per_eV_per_atom_of_its_element": {"Mn 3d": 0.24, "Rh 4d": 0.34, "Bi 6s": 0.027, "Bi 6p": 0.37}}, "structure": {"cell": {"a": 8.857, "b": 13.764, "c": 4.106}, "sites": [["Mn", "2a", 0, 0, 0], ["Mn", "2c", 0.5, 0, 0.5], ["Rh", "4g", 0.3011, 0, 0], ["Bi", "4i", 0, 0.3412, 0], ["Bi", "8q", 0.1918, 0.1219, 0.5]], "relaxed_in": "r²SCAN+rVV10", "starting_structure": "a calculated one from the Open Quantum Materials Database"}, "ground_state": {"method": "r²SCAN+rVV10", "program": "our DFT code", "energy_above_hull_meV_per_atom": 22, "magnetic_order": "antiferromagnetic"}, "notes_on_the_results": {"notes": ["Within 1.5 eV of the Fermi level the density of states, per eV and atom and averaged over about 0.1 eV, is highest (0.93) at the upper end of that range. Within 1.5 eV of the Fermi level it is lowest (0.35) at +0.15 eV.", "The remaining notes are on the crystal's structure and ground state.", "In its magnetic order, a distortion shifts atoms by up to 0.03 Å, which is averaged out in the structure that is given."]}, "run_times": {"this_property": ["Our DFT code, r²SCAN+rVV10 single point with density of states (20 atoms, 5×5×5 k-mesh, 648-point k-mesh for the density of states, spin-polarised): 4.2 min on 16 vCPUs (AMD EPYC)."]}}